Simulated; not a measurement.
{"formula": "V3C2", "space_group": "P2_1/m", "property": "optical response and colour of a metal", "method": {"name": "r²SCAN", "program": "dft", "known_error": "In our tests on 21 metals, its reflectance near 633 nm missed the measured one by 4 percentage points in the median, but by 19 to 28 in copper, TiN and AuAl₂, and in an earlier test by 38 in VN."}, "notes": ["The spectrum is that of independent particles, without local fields or spin–orbit coupling. The free electrons' damping isn't calculated, but taken as 0.1 eV. The transitions between bands are smeared by 0.1 eV, and their lifetimes, which would smooth peaks and dips, are left out.", "A reflectance is a flat surface's at normal incidence, and the colour is that of its mirror reflection in daylight. They and ε are means over polarisations. The film is free-standing and has that mean ε, and the sunlight is AM1.5G. The sphere is far smaller than the wavelength, and a value for a range is a mean over photon energy.", "The lowest plasmon is taken as the first energy at which ε₁ rises through zero with an ε₂ under 2, or under 5 if that zero is sharp. The strongest peak of energy loss can lie far higher. Over 8 eV ε₁ often grazes zero, so the plasmon can be many eV wide, and another zero could have counted. Its energy hasn't been tested against measurement."], "caution": "The crystal's structure or ground state is in some doubt; see the notes after the results.", "structure": {"cell": {"a": 4.991, "b": 2.92, "c": 7.155, "beta": 101.49}, "sites": [["V", "2e", 0.0267, 0.25, 0.3323], ["V", "2e", 0.2614, 0.25, 0.001], ["V", "2e", 0.4504, 0.25, 0.657], ["C", "2e", 0.639, 0.25, 0.1569], ["C", "2e", 0.7628, 0.25, 0.5196]], "relaxed_in": "r²SCAN", "starting_structure": "a calculated one from the Alexandria database"}, "values": {"unscreened_plasma_energy_of_free_electrons_eV": 3.43, "least_unscreened_plasma_energy_over_polarisations_eV": 2.94, "polarisation_of_plasmon_and_onset": "in the direction in which the crystal conducts best", "lowest_plasmon_eV": 12.43, "interband_onset_eV": null, "reflectance_percent": {"450 nm": 48, "550 nm": 55, "633 nm": 57, "650 nm": 57}, "permittivity_at_633_nm": {"ε1": 0.47, "ε2": 24}, "interband_ε2": {"0.5 eV": 73, "0.75 eV": 41, "1 eV": 36, "1.25 eV": 32, "1.5 eV": 29, "2 eV": 24, "3 eV": 13, "5 eV": 11}, "colour_CIELAB": {"L*": 79, "a*": -1, "b*": 7, "C*": 7}, "sunlight_absorbed_by_an_opaque_piece_percent": 42, "daylight_through_a_10_nm_film_percent": 21, "width_of_hyperbolic_range_eV": 0.0, "absorption_of_a_small_sphere_in_water_um2_per_um3": {"400 to 700 nm": 15, "700 to 1350 nm": 4.5}, "mean_interband_ε2_from_800_to_2500_nm": 39}, "ground_state": {"method": "r²SCAN", "program": "dft", "energy_above_hull_meV_per_atom": 89, "magnetic_order": "none"}, "notes_on_the_results": {"notes": ["The free electrons' plasma energy is 3.43 eV (4.0 along b, 3.3 at 23° from c and 2.9 at 34° from a). The plasmon is given for light polarised in the direction in which the crystal conducts best. That polarisation's ε₁ first rises through zero at 1.33 eV, but with an ε₂ of 25 that is too damped to count as a plasmon. The lowest zero that is sharp, or has little loss, is the plasmon at 12.43 eV.", "For light polarised in the direction in which the crystal conducts best, the ε₂ of the transitions between bands is already over 1 at 0.3 eV, the lowest energy that is looked at, so no onset is given. A clear window, in which it stays under 1 just above the plasmon, is looked for only where the plasmon lies under 5 eV.", "At 633 nm, by axis, ε is −1.6 + 24i perpendicular to the ab plane, −0.01 + 23i along a and 3.0 + 26i along b.", "The absorption of a small sphere of it in water has no strong, clear peak between 0.5 and 5 eV, but rises to 42 μm² per μm³ by 5 eV. The sphere's plasmon needs ε₁ near −3.5 and a small ε₂.", "From 1.34 eV to 2.09 eV, ε₁ is negative for one polarisation and positive for another, and that is the widest of several such stretches. But to count as hyperbolic it has to be larger in size than ε₂ in both, and no such range is 0.05 eV wide. Within that stretch it comes nearest at 2.00 eV, where ε is −1.7 + 23i perpendicular to the ab plane and 2.0 + 27i along b.", "The remaining notes are on the crystal's structure and ground state.", "Another structure of this formula, one built by analogy with a form of Cr₃C₂, in space group Cmcm, lies 62 meV per atom below the crystal."]}, "run_times": {"this_property": ["r²SCAN single point with independent-particle optics (10 atoms, 560 k-points, 280-point k-mesh for the optics, 113 bands, k·p interpolation between the k-points): 70 s on 4 vCPUs (AMD EPYC)."]}}